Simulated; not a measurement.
{"formula": "BaYAgTe3", "space_group": "Cmcm", "property": "Seebeck coefficient against doping and temperature", "of": {"carriers": "holes"}, "method": {"name": "Boltzmann equation at a constant relaxation time, on r²SCAN's bands with spin–orbit coupling and without rVV10", "program": "The DFT code and BoltzTraP2 26.3.1", "known_error": "In our tests on 18 doped crystals with gaps under 1 eV in r²SCAN, it missed 76 measured coefficients by 24 μV/K in the median, and nine in ten by under 100. Our checks add no k-points between the lines that a note describes, so a value can occasionally be off by several times what they show, above all where many bands cross near an edge, as in a supercell."}, "notes": ["Each mass is that of one parabolic band with as many holes and the same conductivity or Seebeck coefficient. Those are of the holes alone, and count the undoped crystal's own among them.", "The values without an axis are for grains of all orientations side by side.", "While one sign of carrier conducts, the coefficient depends on how the relaxation time changes with energy, and not on its length. The second set of values has scattering in proportion to the density of states, which in doped crystals missed measurements by more, nearly always falling short, and sometimes had the wrong sign.", "Doping only moves the Fermi level in the static crystal's bands, which is crude at 10²¹ per cm³. Phonon drag and polarons are left out, and whether the crystal can be so doped or so heated isn't calculated.", "The remaining notes are on the crystal's structure and ground state.", "r²SCAN+rVV10 puts Cu's and Ag's filled d levels too high, so such a compound's gap is typically 0.6 to 1.1 eV too narrow, and can close.", "With spin–orbit coupling a gap in r²SCAN+rVV10 is usually too narrow, so it needn't be nearer the real one than the gap without."], "caution": "Some of these results are doubtful; see the notes after them.", "structure": {"cell": {"a": 4.505, "b": 14.955, "c": 11.417}, "sites": [["Ag", "4c", 0, 0.4683, 0.25], ["Ba", "4c", 0, 0.7551, 0.25], ["Y", "4a", 0, 0, 0], ["Te", "4c", 0, 0.0797, 0.25], ["Te", "8f", 0, 0.3608, 0.0509]], "relaxed_in": "r²SCAN+rVV10", "starting_structure": "a measured one from the Crystallography Open Database"}, "values": {"net_doping_per_cm3": [1e+18, 1e+19, 1e+20, 1e+21], "seebeck_coefficient_microvolt_per_K": {"300 K": [369, 187, 82, 23], "600 K": [495, 304, 151, 45], "900 K": [466, 376, 202, 66]}, "seebeck_coefficient_with_scattering_by_density_of_states_microvolt_per_K": {"300 K": [304, 122, 24, 8], "600 K": [404, 212, 67, 13], "900 K": [405, 278, 111, 20]}, "seebeck_coefficient_by_axis_microvolt_per_K": {"a": {"300 K": [363, 179, 72, 29], "600 K": [481, 290, 141, 55], "900 K": [417, 366, 198, 78]}, "b": {"300 K": [384, 204, 98, 21], "600 K": [518, 326, 163, 42], "900 K": [482, 391, 209, 62]}, "c": {"300 K": [372, 190, 86, 18], "600 K": [500, 308, 154, 36], "900 K": [520, 379, 202, 55]}}, "conductivity_over_relaxation_time_1e18_per_ohm_m_s": {"300 K": [0.071, 0.66, 5.0, 34], "600 K": [0.056, 0.55, 4.7, 33], "900 K": [0.057, 0.48, 4.4, 31]}, "conductivity_over_relaxation_time_by_axis_1e18_per_ohm_m_s": {"a": {"300 K": [0.1, 0.96, 6.3, 42], "600 K": [0.077, 0.74, 5.9, 41], "900 K": [0.076, 0.61, 5.4, 39]}, "b": {"300 K": [0.035, 0.34, 3.3, 23], "600 K": [0.033, 0.33, 3.2, 22], "900 K": [0.036, 0.31, 3.0, 21]}, "c": {"300 K": [0.072, 0.68, 5.3, 37], "600 K": [0.059, 0.58, 5.2, 35], "900 K": [0.059, 0.51, 4.8, 32]}}, "undoped_seebeck_coefficient_microvolt_per_K": {"600 K": 74, "900 K": 26}, "undoped_seebeck_coefficient_with_scattering_by_density_of_states_microvolt_per_K": {"600 K": 280, "900 K": 119}, "undoped_seebeck_coefficient_by_axis_microvolt_per_K": {"a": {"600 K": -64, "900 K": -108}, "b": {"600 K": 42, "900 K": 42}, "c": {"600 K": 362, "900 K": 273}}, "undoped_conductivity_over_relaxation_time_1e18_per_ohm_m_s": {"600 K": 0.0011, "900 K": 0.03}, "undoped_conductivity_over_relaxation_time_by_axis_1e18_per_ohm_m_s": {"a": {"600 K": 0.0018, "900 K": 0.046}, "b": {"600 K": 0.00068, "900 K": 0.019}, "c": {"600 K": 0.00092, "900 K": 0.024}}, "undoped_carriers_of_each_sign_per_cm3": {"600 K": 1.1e+16, "900 K": 3.2e+17}, "fermi_level_below_the_valence_band_top_eV": {"300 K": [-0.05, 0.03, 0.15, 0.45], "600 K": [-0.16, -0.03, 0.13, 0.44], "900 K": [-0.3, -0.12, 0.08, 0.43]}, "conductivity_mass_in_electron_masses": {"300 K": [0.4, 0.43, 0.57, 0.83], "600 K": [0.5, 0.51, 0.59, 0.86], "900 K": [0.58, 0.59, 0.64, 0.91]}, "seebeck_mass_in_electron_masses": {"300 K": [0.38, 0.4, 0.62, 0.77], "600 K": [0.51, 0.52, 0.66, 0.76], "900 K": [0.62, 0.63, 0.7, 0.76]}, "highest_power_factor_over_relaxation_time_1e10_W_per_m_K2_s": {"300 K": 3.8, "600 K": 12, "900 K": 21}, "doping_at_that_power_factor_per_cm3": {"300 K": 2e+20, "600 K": 3e+20, "900 K": 3e+20}, "seebeck_coefficient_at_that_power_factor_microvolt_per_K": {"300 K": 63, "600 K": 106, "900 K": 136}, "with_a_coefficient_of_at_least_100_microvolt_per_K": {"highest_power_factor_over_relaxation_time_1e10_W_per_m_K2_s": {"300 K": 2.8}, "doping_at_that_power_factor_per_cm3": {"300 K": 5e+19}, "seebeck_coefficient_at_that_power_factor_microvolt_per_K": {"300 K": 101}}, "gap_of_these_bands_eV": 0.82}, "ground_state": {"method": "r²SCAN+rVV10", "program": "dft", "energy_above_hull_meV_per_atom": 0, "magnetic_order": "none"}, "notes_on_the_results": {"notes": ["The undoped crystal's own electrons and holes change the coefficient by 10 μV/K or more up to 10¹⁸ per cm³ at 900 K, and the second set's often at heavier doping and lower temperature too. Those values hang on the gap, and on giving electrons and holes the same relaxation time. r²SCAN usually makes a gap too narrow. HSE06 gives these bands a gap of 1.09 eV.", "The bands have a gap of 0.82 eV, against a gap of 1.05 eV without spin–orbit coupling.", "Within 0.3 eV of their top, the valence bands have maxima at Γ (one valley) and at Γ (one valley, 0.14 eV lower).", "The sums count the calculated bands' states within 1.2 eV of the band edges, with BoltzTraP2's limit on the Fermi function's argument (fd._FD_XMAX) set to 60. For the second set, our script finds the mean squared velocity at each energy in bins of 0.005 meV, on up to eight randomly shifted k-meshes.", "BoltzTraP2 interpolated the bands from 308 k-points that symmetry leaves distinct, and misses further points near the edges by about 1 meV. The crystal's lattice planes lie up to 11.4 Å apart, so each k-point near a band edge was put on a line of 12 across the zone, at right angles to those planes. As a check, the sums were repeated with lines of half as many, and with a Fourier series that is smoother from one line to the next, each time with other random shifts. That changes the given tables of Seebeck coefficients and conductivities by 2% or less, with a coefficient's size taken as at least 86 μV/K and at most 500.", "The undoped values hang on the gap, and the coefficient above all on the assumption that electrons and holes have the same relaxation time. At 600 K they hold only for a perfect crystal, since a real one's defects can outnumber so few carriers. At 300 K so few carriers cross the gap that they aren't given.", "The highest power factor is sought among the dopings of 10¹⁷ to 10²¹ per cm³ that give the coefficient the carriers' own sign, and leave the Fermi level within 0.5 eV of the gap. At 300 K its coefficient is under 100 μV/K in size, so the carriers' own conduction of heat would leave a poor thermoelectric."]}, "run_times": {"this_property": ["r²SCAN single point, 2 runs (12 atoms): 11 s (24 k-points) and 41 s (120 k-points) on 4 vCPUs.", "r²SCAN single point with band energies (12 atoms, 24 k-points, bands at 49 k-points): 8 s on 16 vCPUs (AMD EPYC).", "r²SCAN single point with band energies (12 atoms, 24 k-points, bands at 8 k-points): 25 s on 4 vCPUs (Intel Xeon).", "r²SCAN+SOC single point with band energies, 4 runs (12 atoms, 24 k-points): from 32 s (bands at 28 k-points) to 88 s (bands at 165 k-points) on 16 vCPUs, summing to 4.2 min.", "BoltzTraP2, band interpolation and Boltzmann transport, 3 runs (12 atoms, 7 bands): from 6 s (308 irreducible k-points) to 8 s (234 irreducible k-points) on 4 vCPUs (AMD EPYC), summing to 21 s.", "BoltzTraP2, band interpolation and search for valleys (12 atoms, 7 bands, 149 irreducible k-points): 3 s on 4 vCPUs (AMD EPYC).", "Together these used 76 vCPU-minutes."]}}